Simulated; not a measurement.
{"material": "amorphous Ta₀.₉Be₀.₁O₁.₄₃N₀.₆₁ on 4H-SiC", "family": "amorphous insulators on GaN and silicon carbide", "design": {"channel": "4H-SiC", "host": "Ta", "guest": "Be", "share": 0.1, "nitrogen": 0.3}, "what": "one periodic stack of amorphous Ta₀.₉Be₀.₁O₁.₄₃N₀.₆₁ and 4H-SiC(0001), with two interfaces", "formula": "Be3Ta29C120H24N23O53Si120", "method": "Quenched from the melt with the learned potential PET-MAD, and partly relaxed in r²SCAN with the channel's inner planes held. The barriers use this stack's line-up, HSE06 edges for the channel, and dielectric-dependent PBE0 edges for the vibrating glass. The channel is two mirrored halves, whose backs are capped with hydrogen and face each other across a gap.", "check_against_measurements": {"summary": "Barriers for holes were compared with 18 photoemission values from three groups, mostly of simple oxides on GaN. A change of insulator within one group's values was 0.63 eV off, against 1.03 eV for predicting no change, but among the metal oxides alone it was hardly better than predicting no change. Barriers for electrons failed the same check (1.6 eV off, no better than no change), and oxynitrides, the interface's own dipole and the other properties are unchecked.", "properties": {"barrier for holes": {"bar": "missed, with an error in a change of 0.63 eV, where 0.5 was allowed and predicting no change gives 1.03", "least_change_taken_as_resolved": "0.65 eV"}}, "failed": {"barrier for electrons": "an error in a change of 1.63 eV, against a bar of 0.50 and 1.60 for predicting no change"}}, "known_limit": "Against 12 measured cases on GaN and SiC, ten of this method's conduction edges were within about 0.8 eV, as often high as low. MgO's was about 3 eV too low, and that of an oxide of Al and Ti 1.5 eV too high. So a change in the barrier for electrons between insulators was no better than predicting none.", "caveats": ["By our own rule, a cell is partly crystallised if its cations' strongest Bragg peak is over half a perfect crystal's. Glassy ones have 0.15 to 0.4 of it, and some lie between.", "The hybrid's gaps of these glasses can miss those of real films by about 2 eV either way. Silica's is 9.9 eV against a measured 8.9 (Afanas'ev and Stesmans, 2000), and MgO's barriers on GaN are 2.3 eV for holes and 0.1 for electrons, against a measured 1.2 and 2.8 (Supardan and colleagues, 2019)."], "quench_ps": 13.8, "partly_crystallised": false, "strongest_bragg_peak_of_the_cations": 0.393, "barriers_ev": {"electrons": -0.216, "holes": 0.957}, "r2scan_gap_at_one_k_point_ev": 1.365, "largest_force_left_ev_angstrom": 0.129, "structure_from_learned_potential": {"lattice_angstrom": [[9.228, 5.328, 0.0], [-9.228, 5.328, 0.0], [0.0, 0.0, 45.484]], "sites_fractional": [["Si", 0.9996, 0.5031, 0.6033], ["Si", 0.1633, 0.8359, 0.6036], ["Si", 0.9973, 0.9987, 0.6025], ["Si", 0.163, 0.3344, 0.6031], ["Si", 0.3302, 0.6705, 0.6027], ["Si", 0.333, 0.1681, 0.6019], ["Si", 0.499, 0.4997, 0.6027], ["Si", 0.6661, 0.8344, 0.6014], ["Si", 0.5026, 0.0042, 0.6032], ["Si", 0.666, 0.3343, 0.6027], ["Si", 0.8329, 0.6659, 0.6033], ["Si", 0.834, 0.171, 0.6034], ["C", 0.1647, 0.6695, 0.5886], ["C", 0.333, 0.0006, 0.5895], ["C", 0.165, 0.1676, 0.5893], ["C", 0.3322, 0.5021, 0.5899], ["C", 0.499, 0.8352, 0.589], ["C", 0.4997, 0.3343, 0.5882], ["C", 0.6662, 0.6667, 0.5891], ["C", 0.8328, 0.0031, 0.5891], ["C", 0.6676, 0.169, 0.5887], ["C", 0.8323, 0.5005, 0.5889], ["C", 0.9974, 0.8331, 0.5885], ["C", 0.999, 0.3359, 0.5887], ["Si", 0.166, 0.667, 0.5474], ["Si", 0.3332, 0.9998, 0.5476], ["Si", 0.1662, 0.1668, 0.5474], ["Si", 0.3329, 0.5003, 0.5477], ["Si", 0.4995, 0.8338, 0.5473], ["Si", 0.5002, 0.3335, 0.5471], ["Si", 0.6668, 0.6663, 0.5473], ["Si", 0.8334, 0.0009, 0.5473], ["Si", 0.667, 0.1673, 0.5473], ["Si", 0.8333, 0.5, 0.5474], ["Si", 0.9995, 0.8329, 0.5473], ["Si", 0.9996, 0.3339, 0.5474], ["C", 0.1667, 0.5, 0.5334], ["C", 0.3333, 0.8333, 0.5334], ["C", 0.1667, 1.0, 0.5334], ["C", 0.3333, 0.3333, 0.5334], ["C", 0.5, 0.6667, 0.5334], ["C", 0.5, 0.1667, 0.5334], ["C", 0.6667, 0.5, 0.5334], ["C", 0.8333, 0.8333, 0.5334], ["C", 0.6667, 1.0, 0.5334], ["C", 0.8333, 0.3333, 0.5334], ["C", 0.0, 0.6667, 0.5334], ["C", 0.0, 0.1667, 0.5334], ["Si", 0.1667, 0.5, 0.4918], ["Si", 0.3333, 0.8333, 0.4918], ["Si", 0.1667, 1.0, 0.4918], ["Si", 0.3333, 0.3333, 0.4918], ["Si", 0.5, 0.6667, 0.4918], ["Si", 0.5, 0.1667, 0.4918], ["Si", 0.6667, 0.5, 0.4918], ["Si", 0.8333, 0.8333, 0.4918], ["Si", 0.6667, 1.0, 0.4918], ["Si", 0.8333, 0.3333, 0.4918], ["Si", 0.0, 0.6667, 0.4918], ["Si", 0.0, 0.1667, 0.4918], ["C", 0.1667, 0.6667, 0.4779], ["C", 0.3333, 0.0, 0.4779], ["C", 0.1667, 0.1667, 0.4779], ["C", 0.3333, 0.5, 0.4779], ["C", 0.5, 0.8333, 0.4779], ["C", 0.5, 0.3333, 0.4779], ["C", 0.6667, 0.6667, 0.4779], ["C", 0.8333, 0.0, 0.4779], ["C", 0.6667, 0.1667, 0.4779], ["C", 0.8333, 0.5, 0.4779], ["C", 0.0, 0.8333, 0.4779], ["C", 0.0, 0.3333, 0.4779], ["Si", 0.1667, 0.6667, 0.4364], ["Si", 0.3333, 0.0, 0.4364], ["Si", 0.1667, 0.1667, 0.4364], ["Si", 0.3333, 0.5, 0.4364], ["Si", 0.5, 0.8333, 0.4364], ["Si", 0.5, 0.3333, 0.4364], ["Si", 0.6667, 0.6667, 0.4364], ["Si", 0.8333, 0.0, 0.4364], ["Si", 0.6667, 0.1667, 0.4364], ["Si", 0.8333, 0.5, 0.4364], ["Si", 0.0, 0.8333, 0.4364], ["Si", 0.0, 0.3333, 0.4364], ["C", 1.0, 0.5, 0.4227], ["C", 0.1667, 0.8333, 0.4227], ["C", 0.0, 0.0, 0.4227], ["C", 0.1667, 0.3333, 0.4227], ["C", 0.3333, 0.6667, 0.4227], ["C", 0.3333, 0.1667, 0.4227], ["C", 0.5, 0.5, 0.4227], ["C", 0.6667, 0.8333, 0.4227], ["C", 0.5, 1.0, 0.4227], ["C", 0.6667, 0.3333, 0.4227], ["C", 0.8333, 0.6667, 0.4227], ["C", 0.8333, 0.1667, 0.4227], ["Si", 1.0, 0.5, 0.3811], ["Si", 0.1667, 0.8333, 0.3811], ["Si", 0.0, 0.0, 0.3811], ["Si", 0.1667, 0.3333, 0.3811], ["Si", 0.3333, 0.6667, 0.3811], ["Si", 0.3333, 0.1667, 0.3811], ["Si", 0.5, 0.5, 0.3811], ["Si", 0.6667, 0.8333, 0.3811], ["Si", 0.5, 1.0, 0.3811], ["Si", 0.6667, 0.3333, 0.3811], ["Si", 0.8333, 0.6667, 0.3811], ["Si", 0.8333, 0.1667, 0.3811], ["C", 0.1667, 0.6667, 0.3672], ["C", 0.3333, 0.0, 0.3672], ["C", 0.1667, 0.1667, 0.3672], ["C", 0.3333, 0.5, 0.3672], ["C", 0.5, 0.8333, 0.3672], ["C", 0.5, 0.3333, 0.3672], ["C", 0.6667, 0.6667, 0.3672], ["C", 0.8333, 0.0, 0.3672], ["C", 0.6667, 0.1667, 0.3672], ["C", 0.8333, 0.5, 0.3672], ["C", 0.0, 0.8333, 0.3672], ["C", 0.0, 0.3333, 0.3672], ["H", 0.1667, 0.6667, 0.3437], ["H", 0.3333, 0.0, 0.3437], ["H", 0.1667, 0.1667, 0.3437], ["H", 0.3333, 0.5, 0.3437], ["H", 0.5, 0.8333, 0.3437], ["H", 0.5, 0.3333, 0.3437], ["H", 0.6667, 0.6667, 0.3437], ["H", 0.8333, 0.0, 0.3437], ["H", 0.6667, 0.1667, 0.3437], ["H", 0.8333, 0.5, 0.3437], ["H", 0.0, 0.8333, 0.3437], ["H", 0.0, 0.3333, 0.3437], ["Si", 0.0023, 0.5058, 0.0007], ["Si", 0.1682, 0.836, 0.9998], ["Si", 0.0025, 0.0044, 0.0004], ["Si", 0.1677, 0.3336, 0.0006], ["Si", 0.3337, 0.6694, 0.0003], ["Si", 0.3336, 0.1681, 0.001], ["Si", 0.5023, 0.5036, 0.0013], ["Si", 0.6669, 0.835, 0.0004], ["Si", 0.4986, 0.001, 0.0001], ["Si", 0.6662, 0.3358, 0.0011], ["Si", 0.8312, 0.6694, 0.9997], ["Si", 0.834, 0.1719, 0.9983], ["C", 0.1684, 0.6706, 0.0144], ["C", 0.3331, 0.0014, 0.014], ["C", 0.1679, 0.1683, 0.0148], ["C", 0.3341, 0.5024, 0.0134], ["C", 0.5007, 0.8358, 0.0139], ["C", 0.4995, 0.3355, 0.0146], ["C", 0.6674, 0.6695, 0.0146], ["C", 0.8342, 0.0034, 0.0129], ["C", 0.6658, 0.168, 0.0133], ["C", 0.8338, 0.5032, 0.0134], ["C", 0.0002, 0.8347, 0.0128], ["C", 0.0014, 0.3371, 0.0132], ["Si", 0.1672, 0.6676, 0.0556], ["Si", 0.3332, 1.0, 0.0555], ["Si", 0.1668, 0.1669, 0.0558], ["Si", 0.3334, 0.5004, 0.0553], ["Si", 0.5001, 0.8338, 0.0554], ["Si", 0.4997, 0.3335, 0.0558], ["Si", 0.6669, 0.6672, 0.0557], ["Si", 0.8335, 0.0009, 0.0549], ["Si", 0.6665, 0.1666, 0.0551], ["Si", 0.8335, 0.5007, 0.0553], ["Si", 0.0, 0.8334, 0.055], ["Si", 0.0001, 0.3338, 0.055], ["C", 0.1667, 0.5, 0.0691], ["C", 0.3333, 0.8333, 0.0691], ["C", 0.1667, 1.0, 0.0691], ["C", 0.3333, 0.3333, 0.0691], ["C", 0.5, 0.6667, 0.0691], ["C", 0.5, 0.1667, 0.0691], ["C", 0.6667, 0.5, 0.0691], ["C", 0.8333, 0.8333, 0.0691], ["C", 0.6667, 1.0, 0.0691], ["C", 0.8333, 0.3333, 0.0691], ["C", 0.0, 0.6667, 0.0691], ["C", 0.0, 0.1667, 0.0691], ["Si", 0.1667, 0.5, 0.1107], ["Si", 0.3333, 0.8333, 0.1107], ["Si", 0.1667, 1.0, 0.1107], ["Si", 0.3333, 0.3333, 0.1107], ["Si", 0.5, 0.6667, 0.1107], ["Si", 0.5, 0.1667, 0.1107], ["Si", 0.6667, 0.5, 0.1107], ["Si", 0.8333, 0.8333, 0.1107], ["Si", 0.6667, 1.0, 0.1107], ["Si", 0.8333, 0.3333, 0.1107], ["Si", 0.0, 0.6667, 0.1107], ["Si", 0.0, 0.1667, 0.1107], ["C", 0.1667, 0.6667, 0.1246], ["C", 0.3333, 0.0, 0.1246], ["C", 0.1667, 0.1667, 0.1246], ["C", 0.3333, 0.5, 0.1246], ["C", 0.5, 0.8333, 0.1246], ["C", 0.5, 0.3333, 0.1246], ["C", 0.6667, 0.6667, 0.1246], ["C", 0.8333, 0.0, 0.1246], ["C", 0.6667, 0.1667, 0.1246], ["C", 0.8333, 0.5, 0.1246], ["C", 0.0, 0.8333, 0.1246], ["C", 0.0, 0.3333, 0.1246], ["Si", 0.1667, 0.6667, 0.1661], ["Si", 0.3333, 0.0, 0.1661], ["Si", 0.1667, 0.1667, 0.1661], ["Si", 0.3333, 0.5, 0.1661], ["Si", 0.5, 0.8333, 0.1661], ["Si", 0.5, 0.3333, 0.1661], ["Si", 0.6667, 0.6667, 0.1661], ["Si", 0.8333, 0.0, 0.1661], ["Si", 0.6667, 0.1667, 0.1661], ["Si", 0.8333, 0.5, 0.1661], ["Si", 0.0, 0.8333, 0.1661], ["Si", 0.0, 0.3333, 0.1661], ["C", 1.0, 0.5, 0.1798], ["C", 0.1667, 0.8333, 0.1798], ["C", 0.0, 0.0, 0.1798], ["C", 0.1667, 0.3333, 0.1798], ["C", 0.3333, 0.6667, 0.1798], ["C", 0.3333, 0.1667, 0.1798], ["C", 0.5, 0.5, 0.1798], ["C", 0.6667, 0.8333, 0.1798], ["C", 0.5, 1.0, 0.1798], ["C", 0.6667, 0.3333, 0.1798], ["C", 0.8333, 0.6667, 0.1798], ["C", 0.8333, 0.1667, 0.1798], ["Si", 1.0, 0.5, 0.2214], ["Si", 0.1667, 0.8333, 0.2214], ["Si", 0.0, 0.0, 0.2214], ["Si", 0.1667, 0.3333, 0.2214], ["Si", 0.3333, 0.6667, 0.2214], ["Si", 0.3333, 0.1667, 0.2214], ["Si", 0.5, 0.5, 0.2214], ["Si", 0.6667, 0.8333, 0.2214], ["Si", 0.5, 1.0, 0.2214], ["Si", 0.6667, 0.3333, 0.2214], ["Si", 0.8333, 0.6667, 0.2214], ["Si", 0.8333, 0.1667, 0.2214], ["C", 0.1667, 0.6667, 0.2353], ["C", 0.3333, 0.0, 0.2353], ["C", 0.1667, 0.1667, 0.2353], ["C", 0.3333, 0.5, 0.2353], ["C", 0.5, 0.8333, 0.2353], ["C", 0.5, 0.3333, 0.2353], ["C", 0.6667, 0.6667, 0.2353], ["C", 0.8333, 0.0, 0.2353], ["C", 0.6667, 0.1667, 0.2353], ["C", 0.8333, 0.5, 0.2353], ["C", 0.0, 0.8333, 0.2353], ["C", 0.0, 0.3333, 0.2353], ["H", 0.1667, 0.6667, 0.2588], ["H", 0.3333, 0.0, 0.2588], ["H", 0.1667, 0.1667, 0.2588], ["H", 0.3333, 0.5, 0.2588], ["H", 0.5, 0.8333, 0.2588], ["H", 0.5, 0.3333, 0.2588], ["H", 0.6667, 0.6667, 0.2588], ["H", 0.8333, 0.0, 0.2588], ["H", 0.6667, 0.1667, 0.2588], ["H", 0.8333, 0.5, 0.2588], ["H", 0.0, 0.8333, 0.2588], ["H", 0.0, 0.3333, 0.2588], ["O", 0.9201, 0.2112, 0.8605], ["O", 0.1683, 0.6522, 0.7856], ["Ta", 0.8218, 0.4955, 0.6692], ["O", 0.331, 0.3328, 0.9177], ["Ta", 0.1713, 0.688, 0.6629], ["N", 0.224, 0.1702, 0.8106], ["O", 0.6538, 0.3435, 0.9653], ["O", 0.4891, 0.6639, 0.6902], ["N", 0.2674, 0.4713, 0.7435], ["O", 0.0771, 0.343, 0.8098], ["O", 0.4713, 0.6092, 0.8617], ["Ta", 0.3294, 0.6416, 0.7116], ["O", 0.6507, 0.4674, 0.6903], ["N", 0.6848, 0.897, 0.8457], ["Ta", 0.1732, 0.6638, 0.9397], ["O", 0.2301, 0.3246, 0.8628], ["N", 0.0021, 0.5079, 0.6415], ["O", 0.3451, 0.3018, 0.6943], ["O", 0.836, 0.6583, 0.6395], ["Ta", 0.9249, 0.8012, 0.8745], ["O", 0.0207, 0.0214, 0.9646], ["N", 0.8261, 0.8283, 0.6907], ["Ta", 0.1952, 0.5394, 0.8124], ["O", 0.9895, 0.6744, 0.6858], ["O", 0.7166, 0.185, 0.8039], ["O", 0.1446, 0.3308, 0.6388], ["Ta", 0.0131, 0.3353, 0.6683], ["O", 0.8063, 0.4544, 0.8555], ["N", 0.0531, 0.2221, 0.6975], ["Ta", 0.0864, 0.1832, 0.8337], ["O", 0.3437, 0.1813, 0.6379], ["Ta", 0.1895, 0.053, 0.7779], ["Ta", 0.339, 0.0208, 0.9334], ["Ta", 0.8529, 0.8754, 0.8136], ["O", 0.3371, 0.1595, 0.7481], ["N", 0.8979, 0.0697, 0.81], ["Ta", 0.4132, 0.4286, 0.8794], ["N", 0.3789, 0.5445, 0.8049], ["Ta", 0.5155, 0.8357, 0.9364], ["O", 0.6711, 0.0046, 0.6897], ["Ta", 0.5193, 0.7345, 0.8284], ["N", 0.6453, 0.2829, 0.75], ["Ta", 0.4794, 0.3281, 0.6632], ["O", 0.1806, 0.0241, 0.9157], ["O", 0.0843, 0.1483, 0.7565], ["Be", 0.1796, 0.1748, 0.6927], ["O", 0.13, 0.5248, 0.9097], ["O", 0.5241, 0.0219, 0.6388], ["O", 0.9427, 0.3369, 0.7541], ["Ta", 0.6828, 0.6789, 0.9346], ["Ta", 0.4485, 0.5696, 0.7645], ["Ta", 0.7629, 0.0991, 0.8369], ["N", 0.834, 0.3334, 0.6857], ["O", 0.5144, 0.6854, 0.9156], ["Ta", 0.9892, 0.5171, 0.881], ["N", 0.5169, 0.1863, 0.6917], ["N", 0.017, 0.699, 0.892], ["O", 0.3344, 0.8439, 0.918], ["Ta", 0.7909, 0.3353, 0.7765], ["O", 0.6554, 0.0025, 0.9146], ["O", 0.8392, 0.183, 0.6397], ["Ta", 0.6662, 0.8324, 0.6779], ["O", 0.2711, 0.9417, 0.7889], ["O", 0.4829, 0.9886, 0.9637], ["N", 0.6632, 0.3351, 0.641], ["O", 0.8149, 0.689, 0.8411], ["O", 0.8125, 0.6742, 0.9636], ["Ta", 0.5035, 0.2915, 0.7278], ["O", 0.4972, 0.485, 0.6388], ["N", 0.3368, 0.1651, 0.9627], ["O", 0.4718, 0.7376, 0.7466], ["O", 0.0198, 0.5359, 0.9649], ["Be", 0.8052, 0.5436, 0.8284], ["O", 0.1208, 0.5603, 0.8492], ["O", 0.3807, 0.7901, 0.8206], ["O", 0.8182, 0.4978, 0.798], ["Ta", 0.6479, 0.298, 0.8807], ["O", 0.6651, 0.8316, 0.6373], ["Ta", 0.9997, 0.8652, 0.6691], ["O", 0.2996, 0.7912, 0.698], ["O", 0.9899, 0.9835, 0.6381], ["O", 0.6264, 0.1425, 0.8604], ["N", 0.3282, 0.6761, 0.962], ["O", 0.1705, 0.3162, 0.9649], ["Ta", 0.8312, 0.179, 0.9216], ["O", 0.1773, 0.8377, 0.9629], ["O", 0.8191, 0.8121, 0.907], ["N", 0.0047, 0.9722, 0.8519], ["Ta", 0.0806, 0.2949, 0.737], ["O", 0.1364, 0.015, 0.6911], ["N", 0.8225, 0.3465, 0.9047], ["Ta", 0.6485, 0.1556, 0.6694], ["O", 0.3168, 0.6828, 0.6385], ["O", 0.0034, 0.1674, 0.9138], ["Be", 0.28, 0.8107, 0.7962], ["N", 0.6165, 0.4971, 0.9105], ["O", 0.6549, 0.7435, 0.7971], ["Ta", 0.5161, 0.3461, 0.9394], ["O", 0.5355, 0.4727, 0.7477], ["N", 0.1515, 0.8338, 0.6413], ["O", 0.9877, 0.886, 0.7866], ["N", 0.1561, 0.5119, 0.6903], ["O", 0.5074, 0.3463, 0.8606], ["N", 0.497, 0.1829, 0.9136], ["Ta", 0.146, 0.1679, 0.9373], ["N", 0.6498, 0.8185, 0.9627], ["O", 0.5163, 0.5049, 0.9648], ["N", 0.8335, 0.1865, 0.9613]]}, "structure_after_r2scan": {"lattice_angstrom": [[9.228, 5.328, 0.0], [-9.228, 5.328, 0.0], [0.0, 0.0, 45.484]], "sites_fractional": [["Si", 0.0011, 0.5015, 0.603], ["Si", 0.1646, 0.8346, 0.603], ["Si", 0.998, 0.9966, 0.602], ["Si", 0.163, 0.332, 0.6025], ["Si", 0.3312, 0.6697, 0.6023], ["Si", 0.3342, 0.1676, 0.6018], ["Si", 0.4995, 0.4986, 0.6022], ["Si", 0.6658, 0.8324, 0.6012], ["Si", 0.5035, 0.003, 0.6025], ["Si", 0.6666, 0.3329, 0.6022], ["Si", 0.834, 0.6648, 0.6027], ["Si", 0.8344, 0.169, 0.6028], ["C", 0.1656, 0.6682, 0.5883], ["C", 0.3341, 0.0003, 0.5894], ["C", 0.1656, 0.1659, 0.5892], ["C", 0.3324, 0.5008, 0.5899], ["C", 0.4997, 0.8341, 0.5887], ["C", 0.5003, 0.3336, 0.588], ["C", 0.6667, 0.6655, 0.589], ["C", 0.833, 0.001, 0.5891], ["C", 0.6683, 0.1679, 0.5883], ["C", 0.8334, 0.4993, 0.5888], ["C", 0.9983, 0.8319, 0.5881], ["C", 0.9995, 0.3343, 0.5884], ["Si", 0.166, 0.6668, 0.5472], ["Si", 0.3334, 0.9997, 0.5475], ["Si", 0.1664, 0.1664, 0.5474], ["Si", 0.3329, 0.5001, 0.5476], ["Si", 0.4996, 0.8335, 0.5472], ["Si", 0.5003, 0.3333, 0.547], ["Si", 0.6668, 0.6661, 0.5473], ["Si", 0.8333, 0.0005, 0.5473], ["Si", 0.6672, 0.1671, 0.5472], ["Si", 0.8335, 0.4998, 0.5473], ["Si", 0.9996, 0.8326, 0.5471], ["Si", 0.9996, 0.3336, 0.5472], ["C", 0.1667, 0.5, 0.5334], ["C", 0.3333, 0.8333, 0.5334], ["C", 0.1667, 1.0, 0.5334], ["C", 0.3333, 0.3333, 0.5334], ["C", 0.5, 0.6667, 0.5334], ["C", 0.5, 0.1667, 0.5334], ["C", 0.6667, 0.5, 0.5334], ["C", 0.8333, 0.8333, 0.5334], ["C", 0.6667, 1.0, 0.5334], ["C", 0.8333, 0.3333, 0.5334], ["C", 0.0, 0.6667, 0.5334], ["C", 0.0, 0.1667, 0.5334], ["Si", 0.1667, 0.5, 0.4918], ["Si", 0.3333, 0.8333, 0.4918], ["Si", 0.1667, 1.0, 0.4918], ["Si", 0.3333, 0.3333, 0.4918], ["Si", 0.5, 0.6667, 0.4918], ["Si", 0.5, 0.1667, 0.4918], ["Si", 0.6667, 0.5, 0.4918], ["Si", 0.8333, 0.8333, 0.4918], ["Si", 0.6667, 1.0, 0.4918], ["Si", 0.8333, 0.3333, 0.4918], ["Si", 0.0, 0.6667, 0.4918], ["Si", 0.0, 0.1667, 0.4918], ["C", 0.1667, 0.6667, 0.4779], ["C", 0.3333, 0.0, 0.4779], ["C", 0.1667, 0.1667, 0.4779], ["C", 0.3333, 0.5, 0.4779], ["C", 0.5, 0.8333, 0.4779], ["C", 0.5, 0.3333, 0.4779], ["C", 0.6667, 0.6667, 0.4779], ["C", 0.8333, 0.0, 0.4779], ["C", 0.6667, 0.1667, 0.4779], ["C", 0.8333, 0.5, 0.4779], ["C", 0.0, 0.8333, 0.4779], ["C", 0.0, 0.3333, 0.4779], ["Si", 0.1667, 0.6667, 0.4364], ["Si", 0.3333, 0.0, 0.4364], ["Si", 0.1667, 0.1667, 0.4364], ["Si", 0.3333, 0.5, 0.4364], ["Si", 0.5, 0.8333, 0.4364], ["Si", 0.5, 0.3333, 0.4364], ["Si", 0.6667, 0.6667, 0.4364], ["Si", 0.8333, 0.0, 0.4364], ["Si", 0.6667, 0.1667, 0.4364], ["Si", 0.8333, 0.5, 0.4364], ["Si", 0.0, 0.8333, 0.4364], ["Si", 0.0, 0.3333, 0.4364], ["C", 1.0, 0.5, 0.4227], ["C", 0.1667, 0.8333, 0.4227], ["C", 0.0, 0.0, 0.4227], ["C", 0.1667, 0.3333, 0.4227], ["C", 0.3333, 0.6667, 0.4227], ["C", 0.3333, 0.1667, 0.4227], ["C", 0.5, 0.5, 0.4227], ["C", 0.6667, 0.8333, 0.4227], ["C", 0.5, 1.0, 0.4227], ["C", 0.6667, 0.3333, 0.4227], ["C", 0.8333, 0.6667, 0.4227], ["C", 0.8333, 0.1667, 0.4227], ["Si", 1.0, 0.5, 0.3811], ["Si", 0.1667, 0.8333, 0.3811], ["Si", 0.0, 0.0, 0.3811], ["Si", 0.1667, 0.3333, 0.3811], ["Si", 0.3333, 0.6667, 0.3811], ["Si", 0.3333, 0.1667, 0.3811], ["Si", 0.5, 0.5, 0.3811], ["Si", 0.6667, 0.8333, 0.3811], ["Si", 0.5, 1.0, 0.3811], ["Si", 0.6667, 0.3333, 0.3811], ["Si", 0.8333, 0.6667, 0.3811], ["Si", 0.8333, 0.1667, 0.3811], ["C", 0.1667, 0.6667, 0.3672], ["C", 0.3333, 0.0, 0.3672], ["C", 0.1667, 0.1667, 0.3672], ["C", 0.3333, 0.5, 0.3672], ["C", 0.5, 0.8333, 0.3672], ["C", 0.5, 0.3333, 0.3672], ["C", 0.6667, 0.6667, 0.3672], ["C", 0.8333, 0.0, 0.3672], ["C", 0.6667, 0.1667, 0.3672], ["C", 0.8333, 0.5, 0.3672], ["C", 0.0, 0.8333, 0.3672], ["C", 0.0, 0.3333, 0.3672], ["H", 0.1667, 0.6667, 0.3437], ["H", 0.3333, 0.0, 0.3437], ["H", 0.1667, 0.1667, 0.3437], ["H", 0.3333, 0.5, 0.3437], ["H", 0.5, 0.8333, 0.3437], ["H", 0.5, 0.3333, 0.3437], ["H", 0.6667, 0.6667, 0.3437], ["H", 0.8333, 0.0, 0.3437], ["H", 0.6667, 0.1667, 0.3437], ["H", 0.8333, 0.5, 0.3437], ["H", 0.0, 0.8333, 0.3437], ["H", 0.0, 0.3333, 0.3437], ["Si", 0.0012, 0.5028, 0.0007], ["Si", 0.1671, 0.8329, 0.9999], ["Si", 0.0017, 0.0013, 0.0004], ["Si", 0.1675, 0.3307, 0.0003], ["Si", 0.3334, 0.6661, 0.0003], ["Si", 0.3335, 0.1654, 0.0008], ["Si", 0.5016, 0.5001, 0.001], ["Si", 0.6663, 0.8318, 0.0002], ["Si", 0.4986, 0.9984, 0.0], ["Si", 0.6666, 0.3332, 0.001], ["Si", 0.8305, 0.6667, 0.9996], ["Si", 0.8336, 0.1687, 0.9983], ["C", 0.1679, 0.6679, 0.0144], ["C", 0.3328, 0.9987, 0.0139], ["C", 0.1676, 0.1659, 0.0147], ["C", 0.3339, 0.4994, 0.0133], ["C", 0.5003, 0.8333, 0.0139], ["C", 0.4997, 0.333, 0.0144], ["C", 0.6665, 0.6664, 0.0145], ["C", 0.8338, 0.0007, 0.0129], ["C", 0.6658, 0.1658, 0.0133], ["C", 0.8334, 0.501, 0.0134], ["C", 0.9996, 0.8322, 0.0128], ["C", 0.0013, 0.3347, 0.013], ["Si", 0.1671, 0.6672, 0.0556], ["Si", 0.3331, 0.9995, 0.0554], ["Si", 0.1668, 0.1665, 0.0557], ["Si", 0.3333, 0.4999, 0.0553], ["Si", 0.4999, 0.8333, 0.0554], ["Si", 0.4996, 0.3331, 0.0557], ["Si", 0.6667, 0.6666, 0.0556], ["Si", 0.8333, 0.0002, 0.0549], ["Si", 0.6664, 0.1661, 0.0551], ["Si", 0.8333, 0.5004, 0.0553], ["Si", 0.9998, 0.8328, 0.055], ["Si", 0.0001, 0.3333, 0.055], ["C", 0.1667, 0.5, 0.0691], ["C", 0.3333, 0.8333, 0.0691], ["C", 0.1667, 1.0, 0.0691], ["C", 0.3333, 0.3333, 0.0691], ["C", 0.5, 0.6667, 0.0691], ["C", 0.5, 0.1667, 0.0691], ["C", 0.6667, 0.5, 0.0691], ["C", 0.8333, 0.8333, 0.0691], ["C", 0.6667, 1.0, 0.0691], ["C", 0.8333, 0.3333, 0.0691], ["C", 0.0, 0.6667, 0.0691], ["C", 0.0, 0.1667, 0.0691], ["Si", 0.1667, 0.5, 0.1107], ["Si", 0.3333, 0.8333, 0.1107], ["Si", 0.1667, 1.0, 0.1107], ["Si", 0.3333, 0.3333, 0.1107], ["Si", 0.5, 0.6667, 0.1107], ["Si", 0.5, 0.1667, 0.1107], ["Si", 0.6667, 0.5, 0.1107], ["Si", 0.8333, 0.8333, 0.1107], ["Si", 0.6667, 1.0, 0.1107], ["Si", 0.8333, 0.3333, 0.1107], ["Si", 0.0, 0.6667, 0.1107], ["Si", 0.0, 0.1667, 0.1107], ["C", 0.1667, 0.6667, 0.1246], ["C", 0.3333, 0.0, 0.1246], ["C", 0.1667, 0.1667, 0.1246], ["C", 0.3333, 0.5, 0.1246], ["C", 0.5, 0.8333, 0.1246], ["C", 0.5, 0.3333, 0.1246], ["C", 0.6667, 0.6667, 0.1246], ["C", 0.8333, 0.0, 0.1246], ["C", 0.6667, 0.1667, 0.1246], ["C", 0.8333, 0.5, 0.1246], ["C", 0.0, 0.8333, 0.1246], ["C", 0.0, 0.3333, 0.1246], ["Si", 0.1667, 0.6667, 0.1661], ["Si", 0.3333, 0.0, 0.1661], ["Si", 0.1667, 0.1667, 0.1661], ["Si", 0.3333, 0.5, 0.1661], ["Si", 0.5, 0.8333, 0.1661], ["Si", 0.5, 0.3333, 0.1661], ["Si", 0.6667, 0.6667, 0.1661], ["Si", 0.8333, 0.0, 0.1661], ["Si", 0.6667, 0.1667, 0.1661], ["Si", 0.8333, 0.5, 0.1661], ["Si", 0.0, 0.8333, 0.1661], ["Si", 0.0, 0.3333, 0.1661], ["C", 1.0, 0.5, 0.1798], ["C", 0.1667, 0.8333, 0.1798], ["C", 0.0, 0.0, 0.1798], ["C", 0.1667, 0.3333, 0.1798], ["C", 0.3333, 0.6667, 0.1798], ["C", 0.3333, 0.1667, 0.1798], ["C", 0.5, 0.5, 0.1798], ["C", 0.6667, 0.8333, 0.1798], ["C", 0.5, 1.0, 0.1798], ["C", 0.6667, 0.3333, 0.1798], ["C", 0.8333, 0.6667, 0.1798], ["C", 0.8333, 0.1667, 0.1798], ["Si", 1.0, 0.5, 0.2214], ["Si", 0.1667, 0.8333, 0.2214], ["Si", 0.0, 0.0, 0.2214], ["Si", 0.1667, 0.3333, 0.2214], ["Si", 0.3333, 0.6667, 0.2214], ["Si", 0.3333, 0.1667, 0.2214], ["Si", 0.5, 0.5, 0.2214], ["Si", 0.6667, 0.8333, 0.2214], ["Si", 0.5, 1.0, 0.2214], ["Si", 0.6667, 0.3333, 0.2214], ["Si", 0.8333, 0.6667, 0.2214], ["Si", 0.8333, 0.1667, 0.2214], ["C", 0.1667, 0.6667, 0.2353], ["C", 0.3333, 0.0, 0.2353], ["C", 0.1667, 0.1667, 0.2353], ["C", 0.3333, 0.5, 0.2353], ["C", 0.5, 0.8333, 0.2353], ["C", 0.5, 0.3333, 0.2353], ["C", 0.6667, 0.6667, 0.2353], ["C", 0.8333, 0.0, 0.2353], ["C", 0.6667, 0.1667, 0.2353], ["C", 0.8333, 0.5, 0.2353], ["C", 0.0, 0.8333, 0.2353], ["C", 0.0, 0.3333, 0.2353], ["H", 0.1667, 0.6667, 0.2588], ["H", 0.3333, 0.0, 0.2588], ["H", 0.1667, 0.1667, 0.2588], ["H", 0.3333, 0.5, 0.2588], ["H", 0.5, 0.8333, 0.2588], ["H", 0.5, 0.3333, 0.2588], ["H", 0.6667, 0.6667, 0.2588], ["H", 0.8333, 0.0, 0.2588], ["H", 0.6667, 0.1667, 0.2588], ["H", 0.8333, 0.5, 0.2588], ["H", 0.0, 0.8333, 0.2588], ["H", 0.0, 0.3333, 0.2588], ["O", 0.9145, 0.1765, 0.8593], ["O", 0.156, 0.6152, 0.7851], ["Ta", 0.8246, 0.4911, 0.6684], ["O", 0.3301, 0.321, 0.9168], ["Ta", 0.1747, 0.6877, 0.663], ["N", 0.2141, 0.1336, 0.8086], ["O", 0.6568, 0.3386, 0.965], ["O", 0.4834, 0.6535, 0.6909], ["N", 0.2576, 0.4448, 0.7434], ["O", 0.0705, 0.3067, 0.8071], ["O", 0.4573, 0.5805, 0.862], ["Ta", 0.3249, 0.6304, 0.7127], ["O", 0.6549, 0.468, 0.6887], ["N", 0.6782, 0.8626, 0.8446], ["Ta", 0.1723, 0.6557, 0.9403], ["O", 0.2267, 0.2924, 0.8602], ["N", 0.0053, 0.5045, 0.6414], ["O", 0.3469, 0.2907, 0.6949], ["O", 0.8399, 0.6574, 0.6389], ["Ta", 0.9056, 0.7721, 0.8729], ["O", 0.0198, 0.0147, 0.9645], ["N", 0.8211, 0.819, 0.6889], ["Ta", 0.1837, 0.502, 0.8116], ["O", 0.9925, 0.6716, 0.6853], ["O", 0.7057, 0.1465, 0.8032], ["O", 0.1434, 0.325, 0.6383], ["Ta", 0.0162, 0.3323, 0.668], ["O", 0.8025, 0.4291, 0.8552], ["N", 0.0551, 0.2163, 0.6977], ["Ta", 0.0789, 0.146, 0.8322], ["O", 0.3477, 0.1832, 0.6378], ["Ta", 0.1748, 0.0142, 0.7759], ["Ta", 0.3367, 0.0121, 0.9338], ["Ta", 0.8388, 0.8405, 0.8115], ["O", 0.3241, 0.1198, 0.7467], ["N", 0.8888, 0.0373, 0.8085], ["Ta", 0.4067, 0.3996, 0.8777], ["N", 0.3702, 0.5125, 0.8051], ["Ta", 0.5156, 0.8302, 0.9366], ["O", 0.6715, 0.9999, 0.6888], ["Ta", 0.5068, 0.7024, 0.8278], ["N", 0.6313, 0.249, 0.7503], ["Ta", 0.4843, 0.3309, 0.6632], ["O", 0.1818, 0.0181, 0.9157], ["O", 0.0736, 0.1105, 0.7545], ["Be", 0.1812, 0.1672, 0.6924], ["O", 0.1256, 0.5162, 0.9103], ["O", 0.5252, 0.0188, 0.6382], ["O", 0.928, 0.3055, 0.753], ["Ta", 0.6804, 0.67, 0.9344], ["Ta", 0.4396, 0.5398, 0.7642], ["Ta", 0.7557, 0.0655, 0.8363], ["N", 0.8362, 0.3294, 0.6853], ["O", 0.5186, 0.6849, 0.915], ["Ta", 0.9859, 0.4986, 0.8806], ["N", 0.5184, 0.1802, 0.6905], ["N", 0.0103, 0.6826, 0.8881], ["O", 0.3308, 0.8347, 0.9181], ["Ta", 0.7776, 0.3006, 0.7765], ["O", 0.655, 0.9936, 0.9138], ["O", 0.8389, 0.1809, 0.6392], ["Ta", 0.659, 0.8231, 0.6777], ["O", 0.2547, 0.9014, 0.7868], ["O", 0.4832, 0.9842, 0.9636], ["N", 0.6644, 0.3319, 0.6407], ["O", 0.7977, 0.6571, 0.8393], ["O", 0.8125, 0.6688, 0.9634], ["Ta", 0.4898, 0.2599, 0.7279], ["O", 0.4987, 0.4837, 0.6384], ["N", 0.3361, 0.1607, 0.9624], ["O", 0.4659, 0.7118, 0.7481], ["O", 0.0161, 0.5292, 0.9648], ["Be", 0.7934, 0.5126, 0.8278], ["O", 0.1112, 0.5212, 0.8489], ["O", 0.3699, 0.7591, 0.82], ["O", 0.8049, 0.4639, 0.7977], ["Ta", 0.6432, 0.2717, 0.88], ["O", 0.6607, 0.8259, 0.6371], ["Ta", 0.9974, 0.8587, 0.6683], ["O", 0.3008, 0.7826, 0.6987], ["O", 0.991, 0.9793, 0.6377], ["O", 0.6213, 0.1157, 0.8601], ["N", 0.3285, 0.6701, 0.962], ["O", 0.1727, 0.313, 0.9646], ["Ta", 0.833, 0.1652, 0.9217], ["O", 0.1764, 0.8319, 0.9629], ["O", 0.8187, 0.8001, 0.9073], ["N", 0.996, 0.9394, 0.8498], ["Ta", 0.0711, 0.2656, 0.7381], ["O", 0.1338, 0.0067, 0.6905], ["N", 0.8213, 0.3276, 0.9039], ["Ta", 0.652, 0.1508, 0.6685], ["O", 0.3182, 0.6824, 0.6381], ["O", 0.008, 0.1611, 0.9132], ["Be", 0.2672, 0.7741, 0.7955], ["N", 0.6164, 0.4876, 0.91], ["O", 0.6408, 0.7117, 0.7958], ["Ta", 0.5179, 0.3387, 0.9393], ["O", 0.5258, 0.4421, 0.7472], ["N", 0.1521, 0.8287, 0.6407], ["O", 0.9722, 0.848, 0.7845], ["N", 0.1608, 0.5063, 0.689], ["O", 0.5106, 0.3267, 0.8591], ["N", 0.4954, 0.1728, 0.9134], ["Ta", 0.1476, 0.1612, 0.9378], ["N", 0.649, 0.8126, 0.9625], ["O", 0.5139, 0.4971, 0.9643], ["N", 0.8331, 0.1773, 0.9613]]}, "definitions": "The barrier for holes is the channel's valence edge less the insulator's, and that for electrons is the insulator's conduction edge less the channel's. By our own rule, the glass's valence edge passes over one filled level for every 20 anions, which in oxides usually puts it 0.2 to 0.7 eV under the highest, and with nitrogen can put it further. Its conduction edge passes over up to as many empty levels that are spread over fewer than ten atoms.", "run_times": ["r²SCAN and HSE06 on the channel's crystal (8 atoms): 8 s on 16 vCPUs (Intel Xeon).", "melt, quench and vibrations of the glass with PET-MAD, 6 runs (101 atoms): 1,481 to 1,685 s each on 4 vCPUs (AMD EPYC).", "r²SCAN relaxation of the glass in the DFT code, 6 runs (101 atoms): 166 to 903 s each on 16 vCPUs (Intel Xeon).", "levels of the glass in the DFT code, once with HSE06 and twice with dielectric-dependent PBE0, 6 runs (101 atoms): 319 to 426 s each on 16 vCPUs (Intel Xeon).", "melt and quench of the insulator on the channel with PET-MAD, 10 runs (276 atoms): 1,083 to 1,763 s each on 16 vCPUs (AMD EPYC).", "r²SCAN relaxation of the stack in the DFT code, 10 runs (372 atoms): 235 to 681 s each on 16 vCPUs (Intel Xeon)."]}